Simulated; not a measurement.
{"formula": "UB2C", "space_group": "Pmma", "property": "altermagnetism and spin splitting", "method": {"name": "r²SCAN", "program": "dft", "known_error": "Its classing of a given order agreed with a second analysis for all 137 antiferromagnets in our tests, so it is as sure as the calculated order and structure."}, "notes": ["In the calculated order, spins are opposed in all of the U–U pairs at 3.49 Å and in none at 3.53 Å. The real crystal's pattern can be another.", "The values leave out spin–orbit coupling.", "The remaining notes are on the crystal's structure and ground state.", "A partly filled 5f shell has several states in r²SCAN, and a calculation can end in one that is up to 0.1 eV per atom above the lowest, with another gap and another ranking of the magnetic orders. In our tests, r²SCAN's volumes for metals with moments on uranium ran from 4% too small to 7% too large. In our tests against measurement, r²SCAN bound uranium's carbides too weakly, by 0.05 to 0.3 eV per atom, and most where they have least carbon.", "The moments on uranium are the spins alone, without the orbital moment, which opposes the spin and is usually as large or larger. The real moments on uranium, and their order, may be quite different, and in many such metals they vanish.", "DFT can miss strong correlation in the 5f bands of uranium, so the real states at the Fermi level may be quite different.", "r²SCAN can give a metal moments that are too large, or that the real one lacks, and can choose the wrong order."], "structure": {"cell": {"a": 6.069, "b": 3.527, "c": 4.13}, "sites": [["U", "2e", 0.25, 0, 0.2076], ["B", "4j", 0.0968, 0.5, 0.663], ["C", "2b", 0, 0.5, 0]], "relaxed_in": "r²SCAN", "starting_structure": "a calculated one from the Materials Project"}, "values": {"is_altermagnet": false, "largest_spin_moment_within_a_sphere_μB": 1.46}, "ground_state": {"method": "r²SCAN", "program": "dft", "energy_above_hull_meV_per_atom": 1, "magnetic_order": "antiferromagnetic"}, "notes_on_the_results": {"notes": ["It isn't an altermagnet, since an inversion takes one spin's atoms to the other's, which makes the two spins' bands the same at every k-point. None of the orders that were searched is one.", "The remaining notes are on the crystal's structure and ground state.", "Spin–orbit coupling takes the ground state's density of states at the Fermi level from 0.43 to 0.53 per eV per atom."]}}